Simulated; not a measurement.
{"molecule": "GeMeI", "what": "The cross section and rate for the ionisation of iodo(methyl)germanium by electrons, with its polarisability, in the gas", "formula": "CH3GeI", "ligands": {"Me": "methyl"}, "about": "Each species is calculated as one molecule in vacuum, in its lowest form found. Molecules are chosen to fill series, and some have never been made.", "series": ["The ions of MMeI, in the gas", "The ions of GeIX, in the gas", "The ions of GeMeX, in the gas", "The ions of GeMeₙI, in the gas", "The ions of GeMe₂₋ₙIₙ, in the gas", "The ions of GeMeIₙ, in the gas"], "method": {"structure": "The lowest form found of the neutral, a singlet, from starts that the learned potential OrbMol-v2 proposed. It was relaxed in ωB97X-D3(BJ), in PySCF.", "cross_section": "The binary-encounter-Bethe (BEB) model of Kim and Rudd (Phys. Rev. A 50, 3954), a formula with no fitted constant, on the binding and kinetic energies of Hartree–Fock orbitals from PySCF 2.15.1. Those are in def2-TZVP. The level with the largest share (94%) of the orbital that ωB97X-D3(BJ)'s ion lacks is moved to ωB97M-V's vertical ionisation energy, as is any that lies above that, and the others keep Hartree–Fock's energies, which are often too deep. The rates depend strongly on those levels, so they're rougher than the peak. It's the total over all the ions that a collision gives, but leaves out excitation followed by autoionisation. Orbitals of like energies are listed together. Atoms beyond Ne have that basis uncontracted, and SBKJC core potentials, after Huo and Kim (Chem. Phys. Lett. 319, 576). Ionisation from those cores is left out.", "on_G₀W₀'s_levels": "The same sum, on ωB97X-D3(BJ)'s orbitals in that basis, with their binding energies from PySCF's G₀W₀ (density-fitted, by analytic continuation), and with no level moved. Each estimates a band of the photoelectron spectrum, without spin–orbit coupling, though beyond about 20 eV a real band often breaks up into satellites. Levels that DFT puts deeper than 40 eV only keep DFT's energies, and are marked so. A level's make-up is Löwdin's, in the free atoms' orbitals.", "dipole_and_polarisability": "ωB97M-V without its VV10 term, in PySCF, with all electrons in x2c-TZVPPall and diffuse functions. The polarisability is the electronic part alone, from the dipole in small static fields."}, "checks_against_measurements": ["On 13 measured peak cross sections of main-group molecules (etchants, CO2 and halides of Si, Ga, Ge and Sn), BEB on Hartree–Fock's levels is off by a mean of 1.54 Å² (20.6%), and it misses the limits that were set beforehand (20% in values, 50% in their differences, and 85% of those with the right sign). Its mean signed error is -9.8%, and its largest is 3.71 Å². Its differences between related molecules are 38% off, and 10 of the 11 that are clearly not zero have the right sign. On those 13, BEB on G₀W₀'s levels is off by 22.7%, and misses the limits too. On 7 more (alcohols, oxides of nitrogen and C2H2), which are too few to judge, the two are off by 12.5% and 20.6%, or 16.1% and 19.5% with a rough value for SiMe4.", "The rates, and the cross sections away from the peak, aren't checked.", "On 240 measured photoelectron bands up to 20 eV, of 50 small closed-shell molecules with no metal (matched in order), G₀W₀ is off by a mean of 0.24 eV (1.6%) and at most 1.0 eV, which passes the limit of 3% that was set beforehand. On 58 measured first bands of closed shells, many with heavy atoms, G₀W₀ is off by a mean of 0.15 eV (1.3%) and at most 0.5 eV, which passes the limit of 3% that was set beforehand. Radicals' aren't checked.", "On 16 measured polarisabilities (of hydrides, halides, three metallocenes and OsO4), ωB97M-V is off by a mean of 0.31 Å³ (3.6%), which passes the limit of 6% that was set beforehand, as do its trends. It had no case like this one, so this counts as unchecked."], "vertical_ionisation_energy_eV": {"ωB97M-V": 8.71, "PBE0-D3(BJ)": 8.56, "r²SCAN-D4": 8.5, "B2GP-PLYP-D3(BJ)": 8.62, "CCSD(T)": 8.72}, "Hartree–Fock_orbitals_[binding_eV,kinetic_eV,electrons]": [[8.8, 16.1, 2, "moved to the ionisation energy"], [10.1, 12.9, 4], [11.6, 18.2, 2], [15.5, 24.9, 4], [17.2, 13.9, 2], [24.0, 11.9, 2], [26.1, 29.1, 2], [305.4, 435.9, 2]], "BEB_cross_section_Å²": {"10 eV": 0.349, "12 eV": 1.68, "15 eV": 3.77, "20 eV": 6.76, "30 eV": 10.2, "50 eV": 12.2, "70 eV": 12.1, "100 eV": 11.1, "200 eV": 8.07, "500 eV": 4.44, "1000 eV": 2.62}, "its_peak": {"eV": 56, "Å²": 12.3}, "BEB_rate_coefficient_for_Maxwellian_electrons_m³_per_s": {"kT = 2 eV": {"value": 7.7e-16, "with_the_methods'_highest_and_lowest_ionisation_energies": [7.6e-16, 8.3e-16]}, "kT = 3 eV": {"value": 5e-15, "with_the_methods'_highest_and_lowest_ionisation_energies": [5e-15, 5.3e-15]}, "kT = 5 eV": {"value": 2.6e-14, "with_the_methods'_highest_and_lowest_ionisation_energies": [2.6e-14, 2.7e-14]}, "kT = 10 eV": {"value": 1.1e-13, "with_the_methods'_highest_and_lowest_ionisation_energies": [1.1e-13, 1.1e-13]}}, "on_G₀W₀'s_levels": {"G₀W₀_levels_[binding_eV,kinetic_eV,electrons,make-up]": [[8.8, 17.4, 2, "40% I 5p, 27% Ge 4p"], [9.9, 13.2, 4, "84% I 5p"], [11.1, 18.5, 2, "42% I 5p, 28% C 2p"], [14.5, 25.1, 4, "58% C 2p, 36% H 1s"], [16.0, 14.0, 2, "51% Ge 4s, 23% C 2p"], [21.0, 16.6, 2, "67% I 5s"], [22.6, 24.9, 2, "38% C 2s, 27% H 1s"], [279.4, 435.5, 2, "99% C 1s", "DFT's"]], "BEB_cross_section_Å²": {"10 eV": 0.369, "12 eV": 1.85, "15 eV": 4.05, "20 eV": 7.31, "30 eV": 11.1, "50 eV": 13.1, "70 eV": 12.9, "100 eV": 11.8, "200 eV": 8.57, "500 eV": 4.7, "1000 eV": 2.77}, "its_peak": {"eV": 55, "Å²": 13.1}, "BEB_rate_coefficient_for_Maxwellian_electrons_m³_per_s": {"kT = 2 eV": 8.3e-16, "kT = 3 eV": 5.4e-15, "kT = 5 eV": 2.8e-14, "kT = 10 eV": 1.2e-13}, "agreement": "Its first level, at 8.78 eV, is within 1% of ωB97M-V's vertical ionisation energy without its spin–orbit shift. Its peak is 7% above that on Hartree–Fock's levels, and its rate at kT = 3 eV is 8% above theirs."}, "in_ωB97M-V": {"dipole_moment_D": 2.31, "mean_polarisability_Å³": 12.6}, "atoms_in_ωB97X-D3(BJ)_Å": "Ge 0.000 0.000 0.000; C -0.837 0.098 -1.792; H -1.905 -0.124 -1.717; H -0.395 -0.657 -2.448; H -0.702 1.088 -2.236; I -0.632 -2.405 0.470", "run_times": ["ωB97X-D3(BJ) relaxations of a neutral species, with its vibrations, and its single points in four functionals and with spin–orbit coupling, and its ions at that structure, its Hartree–Fock orbitals and its dipole in small fields, in PySCF (6 atoms): 489 s on 4 vCPUs (AMD EPYC).", "ωB97X-D3(BJ) single points of a neutral and its cation, with the neutral's Hartree–Fock orbitals and G0W0 levels, in PySCF (6 atoms): 29 s on 4 vCPUs (Intel Xeon)."]}